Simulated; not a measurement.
{"formula": "Y2FeCrO6", "space_group": "P2_1/c", "property": "lattice thermal conductivity", "of": {"temperature_K": 600}, "method": {"name": "the phonons' Boltzmann equation with three-phonon, four-phonon and isotope scattering but none by spins, and wave-like tunnelling between branches, on forces from r²SCAN+U", "program": "The DFT code, phono3py 4.13 and FourPhonon 1.3, with our own scripts for the force constants", "known_error": "In our test of r²SCAN near 300 K on 7 crystals with such strongly damped phonons, it was typically a factor of 1.4 from the measured value, and mostly too low. None of those was a metal or a magnet, or held hydrogen."}, "notes": ["The crystal is taken as perfectly ordered, and any mixing of its elements on one kind of site, as in a solid solution, would usually lower the conductivity, and greatly if their masses differ widely.", "The conductivity is a mean over directions, for the perfect lattice as it is at 0 K, whether or not that survives to this temperature.", "The force constants were fitted to the forces in 70 randomly displaced supercells, with Born charges found by perturbation theory with PBEsol+U, on the crystal as relaxed in that, with a U of 2.8 eV on Cr and 3.5 eV on Fe.", "The forces are those of the ferrimagnetic state that was calculated, at 0 K. Heat that the spins carry is left out, and so is their scattering of phonons. That scattering would lower the lattice's part, above all where the spins are disordered. In our test at 300 K, MnF₂, MnO and MnTe, and NiO and Fe₂O₃ with a U, came out at 0.7 to 1.4 times their measured conductivities, but Cr₂O₃ at 3.4 times.", "The strongest bonds set the cubic forces' share, which says little of a loosely held atom.", "The carriers' medians are weighted by the heat that each mode carries, and that of the free path needn't be the product of the other two. These medians follow whichever modes still carry the heat, so more scattering can raise them.", "Branches are counted from the lowest at each wavevector.", "The phonons' mesh has 315 wavevectors, and a listed mode's share of the heat is that of all its equivalent wavevectors together. The modes nearest Γ also stand for the longer waves that the mesh misses, so their shares, and those of the lowest frequencies, depend on the mesh.", "Tunnelling between branches is in the conductivity, and is left out of the shares of the heat and of the medians.", "An element's sites are numbered in the order in which the structure lists them.", "The heat capacity and the diffusivity too are the vibrations' alone.", "Wavevectors q are in the reciprocal axes of the conventional cell.", "The remaining notes are on the crystal's structure and ground state.", "In our tests on oxides, the gap in r²SCAN with a U missed measured ones by 0.5 eV on average, and was about as often too wide as too narrow.", "r²SCAN+U can choose the wrong magnetic order, or give one to a crystal that really has none."], "caution": "Some of these results are doubtful; see the notes after them.", "values": {"conductivity_W_per_m_K": 3.4, "conductivity_by_axis_W_per_m_K": {"a": 3.4, "b": 3.3, "c": 3.5}, "isotopically_pure_conductivity_W_per_m_K": 3.4, "conductivity_in_100_nm_grains_W_per_m_K": 2.7, "conductivity_by_axis_within_one_100_nm_grain_W_per_m_K": {"a": 2.7, "b": 2.7, "c": 2.8}, "frequency_below_which_heat_is_carried_in_100_nm_grains_cm-1": {"50%": 84, "90%": 273}, "percent_of_heat_by_the_lowest_three_branches_in_100_nm_grains": 68, "lattice_thermal_diffusivity_mm2_per_s": 0.97, "isochoric_heat_capacity_MJ_per_m3_K": 3.47, "heat_carriers": {"median_free_path_nm": 24, "median_speed_km_per_s": 3.6, "median_lifetime_ps": 4.8, "percent_of_heat_capacity_that_carries_half_the_heat": 0.35}, "frequency_below_which_heat_is_carried_cm-1": {"50%": 69, "90%": 233}, "percent_of_heat_by_frequency_cm-1": {"0 to 50": 24, "50 to 100": 49, "100 to 150": 8, "150 to 200": 5, "200 to 250": 4, "250 to 300": 3, "300 to 350": 2, "over 350": 4}, "percent_of_heat_by_branch": {"1": 23, "2": 23, "3": 29, "4": 3, "5": 1, "6": 1, "7 to 60": 20}, "modes_that_carry_the_most_heat": [{"branch": 3, "at": "q = (0, 1/7, 0)", "equivalent_wavevectors": 2, "frequency_cm-1": 64, "speed_km_per_s": 7.2, "lifetime_ps": 11, "percent_of_heat": 4.8}, {"branch": 3, "at": "q = (1/9, 0, 0)", "equivalent_wavevectors": 2, "frequency_cm-1": 62, "speed_km_per_s": 7.0, "lifetime_ps": 12, "percent_of_heat": 4.7}, {"branch": 3, "at": "q = (1/9, 0, −1/5)", "equivalent_wavevectors": 2, "frequency_cm-1": 59, "speed_km_per_s": 7.1, "lifetime_ps": 12, "percent_of_heat": 4.7}, {"branch": 3, "at": "q = (0, 1/7, 1/5)", "equivalent_wavevectors": 4, "frequency_cm-1": 94, "speed_km_per_s": 7.0, "lifetime_ps": 4.9, "percent_of_heat": 3.3}, {"branch": 3, "at": "q = (0, 0, 1/5)", "equivalent_wavevectors": 2, "frequency_cm-1": 64, "speed_km_per_s": 6.9, "lifetime_ps": 8.1, "percent_of_heat": 3.0}, {"branch": 3, "at": "q = (1/9, 1/7, −1/5)", "equivalent_wavevectors": 4, "frequency_cm-1": 88, "speed_km_per_s": 6.9, "lifetime_ps": 4.2, "percent_of_heat": 2.8}, {"branch": 3, "at": "q = (1/9, 1/7, 0)", "equivalent_wavevectors": 4, "frequency_cm-1": 90, "speed_km_per_s": 6.8, "lifetime_ps": 4.0, "percent_of_heat": 2.6}, {"branch": 2, "at": "q = (0, 1/7, 0)", "equivalent_wavevectors": 2, "frequency_cm-1": 39, "speed_km_per_s": 4.5, "lifetime_ps": 13, "percent_of_heat": 2.3}], "heat_capacity_weighted_anharmonic_linewidth_percent_of_frequency": 4.3, "cubic_forces_at_classical_thermal_displacements_percent_of_harmonic": 20, "four_phonon_percent_of_heat_carrying_phonons_scattering": 13, "tunnelling_percent_of_conductivity": 21}, "structure": {"cell": {"a": 5.266, "b": 5.569, "c": 9.229, "beta": 124.71}, "sites": [["Y", "4e", 0.2683, 0.0682, 0.7498], ["Fe", "2a", 0, 0, 0], ["Cr", "2d", 0.5, 0, 0.5], ["O", "4e", 0.1419, 0.0392, 0.2523], ["O", "4e", 0.2513, 0.6948, 0.0563], ["O", "4e", 0.3671, 0.1991, 0.057]], "relaxed_in": "r²SCAN+U (U = 2.5 eV on Fe and 1 eV on Cr)", "starting_structure": "a calculated one from the Materials Project"}, "ground_state": {"method": "r²SCAN+U", "program": "dft", "energy_above_hull_meV_per_atom": 6, "magnetic_order": "ferrimagnetic"}, "notes_on_the_results": {"notes": ["The conductivity would be 12% higher without four-phonon scattering, and unchanged in the relaxation-time approximation.", "Our own correction for the longest sound waves, which phono3py's mesh samples poorly, gives 16% of the conductivity.", "The grains' walls are taken to scatter every phonon. The conductivity in grains includes 0.70 W/(m K) of tunnelling, which was calculated again with the walls' scattering added to the modes' widths. The values by axis within one grain include tunnelling.", "Tunnelling isn't calculated again for the mean values without four-phonon scattering and with one isotope of each element, but is held at 0.70 W/(m K).", "By the fitted force constants, the lowest optical mode at Γ is 104 cm⁻¹, with 68% of its kinetic energy on Y and 19% on O (10% on O2); and the lowest mode of the waves that double the cell, at q = (0, 0, 1/2), is 81 cm⁻¹, moving the atoms mostly along a, with 53% of its kinetic energy on Y, 22% on O, 14% on Fe and 10% on Cr. A mode can be low because its atoms are heavy, so these shares needn't show which atom is held most loosely.", "At 600 K its phonons are strongly damped. Heat then also shifts their frequencies, which is left out, and can change the value by a third or more.", "A separate calculation of its harmonic spectrum, by frozen waves, found no imaginary mode at its own wavevectors."]}, "run_times": {"this_property": ["Drawing of randomly displaced supercells: 2 s on 4 vCPUs (AMD EPYC).", "r²SCAN+U single point, 74 runs (spin-polarised): from 14 s (60 atoms, 12 k-points) to 1.9 min (100 atoms, 18 k-points) on 16 vCPUs, summing to 71 min.", "PBEsol+U single point (20 atoms, 48 k-points, spin-polarised): 24 s on 4 vCPUs (Intel Xeon).", "PBEsol+U single point (20 atoms, 200 k-points, spin-polarised): 18 s on 16 vCPUs (Intel Xeon).", "PBEsol+U relaxation (20 atoms, 48 k-points, spin-polarised, 5 steps): 16 s on 16 vCPUs (Intel Xeon).", "PBEsol+U single point with band energies, 3 runs (20 atoms, 200 k-points, spin-polarised): from 11 s (bands at 22 k-points) to 36 s (bands at 114 k-points) on 16 vCPUs, summing to 70 s.", "PBEsol+U DFPT permittivity and Born charges with their ground state (20 atoms, 72 k-points, further k-points of its own for the field's response, spin-polarised): 34 s on 16 vCPUs (AMD EPYC).", "phono3py and FourPhonon, phonon Boltzmann transport with three-phonon scattering and randomly sampled four-phonon processes, after a fit of force constants to given forces (20 atoms, 315 three-phonon q-points): 4.9 min on 16 vCPUs (AMD EPYC).", "Together these used 21 vCPU-hours."]}}